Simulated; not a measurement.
{"formula": "Ti6RhSb2", "space_group": "P-62m", "property": "orbital make-up of the electronic states", "method": {"name": "r²SCAN, with Löwdin's projections of the states", "program": "our DFT code", "known_error": "In our tests on 61 crystals, our DFT code and VASP agreed within 0.05 eV on a centre and 1 point on a share nine times in ten, but another choice of orbitals often changes a share by 10 to 60% of itself, and typically moves a centre by 0.1 eV, or by 0.3 for an early metal's d and 0.7 for a metal's p."}, "notes": ["Our DFT code projects the states on free atoms' orbitals, made orthogonal by Löwdin's method, and our own script averages over energy, so counts and shares are approximate.", "A shell's centre is the mean energy of the middle 80% of its filled states, over all its element's atoms, and its marks are the means around their 10% and 90% points. Its count includes its share of the bonds, so a formally empty shell has one too.", "Energies are from the Fermi level, and states are counted down to −12 eV, or −17 for Ti 3d, Sb 5s and Sb 5p. A shell may have gaps between its marks, so its centre is a mean and needn't be a level. Weight in a distant band can pull a mark far out, and the centre too.", "Densities of states are of both spins, and are converged to about 5%, except beside narrow peaks and in dips. Those at the Fermi level are averaged over about 0.1 eV, so beside a steep edge they take in its tail.", "The rest of the states lies in shells that aren't named, such as most elements' outer s, or in no orbital, as between the atoms. Most metals' empty p shells aren't projected on, so their neighbours' counts and shares take in part of that weight.", "These states are calculated without spin–orbit coupling, which would split Sb 5p."], "structure": {"cell": {"a": 7.37, "c": 3.418}, "sites": [["Ti", "3f", 0.3993, 0, 0], ["Ti", "3g", 0.7506, 0, 0.5], ["Rh", "1a", 0, 0, 0], ["Sb", "2d", "1/3", "2/3", 0.5]], "relaxed_in": "r²SCAN", "starting_structure": "a calculated one from the Open Quantum Materials Database"}, "values": {"filled_shells": {"Ti 3d": {"electrons_per_atom": 3.0, "centre_eV": -1.49, "lower_mark_eV": -4.1, "upper_mark_eV": -0.3}, "Rh 4d": {"electrons_per_atom": 8.2, "centre_eV": -3.48, "lower_mark_eV": -4.3, "upper_mark_eV": -2.4}, "Sb 5s": {"electrons_per_atom": 1.5, "centre_eV": -10.47, "lower_mark_eV": -11.4, "upper_mark_eV": -7.3}, "Sb 5p": {"electrons_per_atom": 3.8, "centre_eV": -3.9, "lower_mark_eV": -5.6, "upper_mark_eV": -1.7}}, "states_at_the_fermi_level_per_eV_per_atom": 0.73, "mean_states_per_eV_per_atom_in_ranges_from_the_fermi_level": {"−1.5 to 0 eV": 1.08, "−0.3 to 0 eV": 0.92, "0 to 0.3 eV": 0.76, "0 to 1.5 eV": 1.06}, "shares_at_the_fermi_level_percent": {"Ti 3d": 87, "Rh 4d": 4, "Sb 5p": 1, "the rest": 8}, "states_at_the_fermi_level_per_eV_per_atom_of_its_element": {"Ti 3d": 0.95, "Rh 4d": 0.26, "Sb 5s": 0.004, "Sb 5p": 0.04}}, "ground_state": {"method": "r²SCAN", "program": "our DFT code", "energy_above_hull_meV_per_atom": 50, "magnetic_order": "none"}, "notes_on_the_results": {"notes": ["Within 1.5 eV of the Fermi level the density of states, per eV and atom and averaged over about 0.1 eV, is highest (1.64) at +1.30 eV. Within 1.5 eV of the Fermi level it is lowest (0.61) at the lower end of that range."]}, "run_times": {"this_property": ["Our DFT code, r²SCAN single point with density of states (9 atoms, 360 k-points, 2,299-point k-mesh for the density of states): 25 s on 16 vCPUs (AMD EPYC)."]}}